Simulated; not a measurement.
{"material": "amorphous SiO₂/largely crystalline HfO₂ with an oxide layer of 75% Lu and 25% Dy", "family": "dipole layers between amorphous silica and largely crystalline hafnia", "design": {"dopant": "Dy", "codopant": "Lu", "share": 75}, "added_cations_1e14_per_cm2": {"Dy": 1.81, "Lu": 5.44}, "method": "Learned potentials made this structure. NEP89 quenched the two films, and PET-MAD relaxed them, and then, with every mass set to 25 u, melted the middle of the stack at 5000 K, held it at 3200 K for 4.5 ps, cooled it to 1400 K in 9 ps and then to 100 K, and relaxed it. r²SCAN in our DFT code at 500 eV (PAW, Γ point, dipole correction) then relaxed it for up to 12 steps, towards 0.12 eV/Å. Atoms tagged 0 stayed where the potentials put them, and those tagged 2 moved as one body. The undoped stacks' and crystalline oxides' values were calculated beforehand in our DFT code, with the same PAW files. A threshold shift is the vacuum step of a blank, which is the same stack with a layer of HfO₂, less this stack's. The learned potential is poor for open 4f shells, so it melted Y in place of Dy, and only the DFT relaxation tells the two apart. There Dy is trivalent, with its 4f electrons held in the core, so their levels are left out of the gap.", "check_against_measurements": "This method missed its check: for six elements, differences between mean shifts were 0.32 V off, where 0.25 was allowed and predicting no change gives 0.44. That supports a large change's direction, and not its size. The other quantities are unchecked. Measured with Dy alone, in other stacks: about −0.25 V from a 1 nm cap, of which an unknown share reached the interface (Van Elshocht et al., Journal of Vacuum Science and Technology B 27, 209, 2009). No measured shift was compared for Lu.", "limits": "There is no silicon channel, gate metal or fixed charge, and the layer was put at the interface by hand. The potentials have no explicit long-range electrostatics. PET-MAD's energies favour large dipoles more than r²SCAN's do, so it probably exaggerates differences between layers. The slab's free faces can set its gap. The melt's height is fixed by an assumed volume for each oxide, which the added thickness mostly repeats.", "note": "This is one small glass. Its step scatters from glass to glass by 0.6 to 1.2 V, depending on the layer, so only the mean of many is a prediction. A state's shares are as our DFT code divides it among the atoms, and another division would give other shares.", "caution": "Some of these results are doubtful; see the notes after them.", "zero_of_the_shifts": "The blank only adds HfO₂ to HfO₂, which should shift nothing, yet its vacuum step lies 0.26 ± 0.05 V from that of the stack with no layer, for an unknown cause. So the zero of these shifts is unsure by about that much, and those from the blank were mostly more negative than the measured ones.", "threshold_shift_of_all_cells_V": {"mean": -0.384, "standard_error": 0.072, "cells": 127, "mean_from_the_stack_with_no_layer": -0.117}, "r2SCAN": {"vacuum_step_hafnia_less_silica_eV": -0.043, "slab_gap_eV": 4.078, "highest_filled_state_shares": {"O": 0.92, "Si": 0.0, "Hf": 0.05, "Lu": 0.03, "Dy": 0.0}, "lowest_empty_state_shares": {"O": 0.65, "Si": 0.15, "Hf": 0.05, "Lu": 0.13, "Dy": 0.02}, "threshold_shift_V": -1.352, "largest_force_left_eV_per_angstrom": 0.086, "dopants": {"Dy": {"effective_coordination_number": 5.0, "oxygen_bond_angstrom": 2.272, "share_of_its_oxygens_on_Si": 0.3, "share_of_its_oxygens_on_Hf": 0.6}, "Lu": {"effective_coordination_number": 5.12, "oxygen_bond_angstrom": 2.206, "share_of_its_oxygens_on_Si": 0.42, "share_of_its_oxygens_on_Hf": 0.54}}, "Si_O_Si_bridges": 42, "oxygens_on_one_Si": 12, "O_O_bonds": 0}, "structure_from_the_learned_potentials": {"cell_angstrom": [10.5, 10.5, 29.0], "elements": "O O Si O Si O O O O O Si Si O O O O O O O Si O O Si O O O O O Si O O O O Si O Si O Si O O Si O O O Si O O O Si O Si Si Si Si Si O O O O O O O O O Si Si Si Si O Si O Si O O O Hf O O O O O O O Hf Hf O O O O O Hf Hf O O O O O O Hf Hf O O Hf O Hf O O Hf Hf O Hf Hf O O Hf O Hf O O Hf O O O O O O Hf O Hf O O Hf O O O Hf O Hf Hf O O Hf Hf O Lu Dy O O Lu O Lu O O O Dy Lu O Lu O O O O Lu O", "tags": "11101100100001111100010011001010101110101001101101000000001100000111111121221212111222211121221111211111122112211222122221212222112211121122211211111111111111111111", "positions_angstrom": [[1.349, 0.105, 12.698], [9.964, 4.363, 9.034], [1.304, 0.756, 9.329], [2.556, 7.418, 8.693], [10.457, 3.105, 13.797], [8.805, 0.174, 13.275], [2.048, 0.667, 7.866], [3.734, 3.728, 5.932], [1.206, 9.678, 9.787], [0.396, 8.59, 7.648], [4.088, 7.032, 8.343], [5.14, 9.681, 6.814], [4.251, 5.845, 7.255], [0.231, 2.396, 15.251], [3.636, 1.787, 12.82], [6.476, 1.557, 13.066], [0.604, 7.366, 10.322], [9.876, 5.266, 11.314], [7.866, 5.01, 7.543], [4.957, 4.532, 6.617], [5.914, 10.472, 8.015], [8.294, 10.445, 9.154], [1.022, 4.642, 8.506], [4.654, 8.32, 7.553], [1.247, 2.79, 12.768], [6.596, 8.757, 10.176], [7.579, 8.41, 7.844], [7.849, 2.363, 8.283], [8.054, 1.487, 12.605], [9.134, 9.117, 5.772], [8.955, 2.677, 13.288], [1.551, 3.405, 7.594], [7.508, 4.285, 9.907], [1.189, 8.236, 8.996], [4.496, 5.866, 13.954], [7.471, 7.573, 10.9], [4.382, 4.818, 11.436], [7.139, 3.821, 8.363], [4.022, 7.465, 12.021], [9.204, 5.132, 5.4], [0.88, 5.875, 11.034], [6.347, 9.361, 5.738], [3.873, 10.435, 6.14], [1.76, 5.066, 9.873], [4.045, 7.408, 13.674], [7.524, 7.031, 5.657], [1.628, 5.813, 12.443], [10.327, 1.464, 9.24], [2.306, 0.413, 6.282], [2.115, 1.488, 10.558], [7.704, 5.474, 5.995], [7.001, 9.549, 8.838], [0.225, 5.644, 5.788], [2.143, 3.384, 6.052], [7.676, 8.526, 6.218], [5.615, 3.677, 7.834], [6.231, 4.824, 5.588], [2.024, 1.841, 5.549], [4.898, 6.659, 9.648], [8.28, 1.684, 10.993], [0.423, 7.21, 5.332], [0.58, 5.734, 7.382], [1.295, 9.807, 5.617], [1.266, 4.502, 5.223], [0.193, 8.676, 6.057], [4.881, 6.303, 11.242], [8.893, 5.158, 9.996], [8.695, 1.473, 9.415], [8.356, 6.699, 9.847], [5.036, 1.753, 13.93], [7.887, 2.3, 16.304], [2.104, 1.414, 12.222], [9.22, 6.939, 21.942], [0.568, 2.999, 20.053], [7.47, 9.691, 23.716], [5.723, 8.402, 23.336], [4.023, 0.346, 20.105], [2.225, 4.419, 21.752], [2.284, 4.659, 14.998], [3.974, 2.009, 23.774], [0.339, 5.649, 20.008], [4.84, 0.665, 15.068], [0.525, 10.311, 19.937], [9.227, 3.16, 23.34], [0.472, 0.575, 22.241], [5.728, 4.41, 21.755], [0.476, 2.009, 23.769], [2.182, 5.238, 18.051], [1.889, 7.8, 18.581], [10.174, 3.623, 17.65], [9.221, 8.403, 23.334], [9.13, 9.722, 19.538], [3.968, 9.693, 23.71], [7.472, 7.251, 23.762], [4.024, 2.98, 19.875], [7.459, 8.418, 19.96], [5.702, 5.576, 18.103], [4.044, 8.286, 19.891], [7.472, 5.82, 22.236], [7.324, 1.667, 18.186], [7.457, 0.448, 20.053], [0.316, 5.959, 16.298], [5.718, 9.497, 19.641], [5.282, 8.303, 14.257], [2.431, 9.557, 19.507], [3.969, 7.253, 23.762], [3.972, 4.448, 23.708], [2.302, 3.941, 19.687], [1.364, 3.815, 16.586], [0.468, 9.694, 23.706], [3.971, 5.822, 22.236], [7.408, 6.915, 18.63], [7.301, 5.65, 20.156], [7.476, 2.007, 23.777], [3.973, 0.575, 22.248], [0.474, 4.45, 23.703], [3.863, 6.846, 18.426], [5.726, 9.661, 21.757], [2.223, 6.941, 21.938], [5.727, 3.157, 23.342], [2.225, 1.689, 21.954], [8.908, 0.328, 17.821], [5.722, 6.935, 21.946], [9.42, 8.035, 18.421], [2.22, 9.665, 21.752], [9.224, 4.414, 21.752], [2.225, 3.161, 23.338], [5.725, 1.686, 21.96], [1.023, 6.387, 14.408], [10.19, 4.666, 14.176], [9.223, 1.69, 21.956], [7.474, 0.572, 22.249], [3.956, 5.503, 20.052], [6.45, 6.597, 11.718], [5.695, 2.923, 17.92], [2.221, 8.405, 23.331], [7.219, 5.915, 15.48], [5.713, 4.179, 19.596], [0.471, 5.824, 22.23], [7.477, 4.447, 23.71], [9.216, 9.664, 21.755], [9.482, 4.057, 19.614], [0.339, 6.598, 18.211], [0.473, 7.254, 23.758], [8.81, 0.533, 15.664], [7.513, 7.774, 14.204], [7.664, 3.13, 19.546], [4.918, 3.291, 14.459], [5.211, 5.221, 15.841], [4.108, 6.938, 16.482], [5.168, 9.356, 16.199], [2.368, 2.69, 17.793], [8.371, 8.235, 12.051], [8.825, 5.563, 18.058], [8.768, 4.442, 16.07], [3.38, 4.184, 13.134], [5.878, 0.248, 17.964], [10.259, 9.217, 12.494], [7.43, 9.396, 15.602], [2.552, 7.684, 14.245], [10.118, 7.818, 14.046], [3.234, 10.059, 17.744], [4.058, 1.522, 18.21], [5.79, 8.127, 18.055]]}, "structure_after_r2SCAN": {"cell_angstrom": [10.5, 10.5, 29.0], "elements": "O O Si O Si O O O O O Si Si O O O O O O O Si O O Si O O O O O Si O O O O Si O Si O Si O O Si O O O Si O O O Si O Si Si Si Si Si O O O O O O O O O Si Si Si Si O Si O Si O O O Hf O O O O O O O Hf Hf O O O O O Hf Hf O O O O O O Hf Hf O O Hf O Hf O O Hf Hf O Hf Hf O O Hf O Hf O O Hf O O O O O O Hf O Hf O O Hf O O O Hf O Hf Hf O O Hf Hf O Lu Dy O O Lu O Lu O O O Dy Lu O Lu O O O O Lu O", "tags": "11101100100001111100010011001010101110101001101101000000001100000111111121221212111222211121221111211111122112211222122221212222112211121122211211111111111111111111", "positions_angstrom": [[1.464, 0.207, 12.632], [9.973, 4.331, 9.018], [1.326, 0.763, 9.318], [2.556, 7.418, 8.693], [10.612, 3.188, 13.619], [8.954, 0.231, 13.08], [2.048, 0.667, 7.866], [3.734, 3.728, 5.932], [1.186, 9.684, 9.8], [0.396, 8.59, 7.648], [4.088, 7.032, 8.343], [5.14, 9.681, 6.814], [4.251, 5.845, 7.255], [0.449, 2.444, 15.028], [3.769, 1.864, 12.695], [6.609, 1.628, 12.965], [0.597, 7.38, 10.299], [9.906, 5.275, 11.28], [7.866, 5.01, 7.543], [4.957, 4.532, 6.617], [5.914, 10.472, 8.015], [8.313, 10.44, 9.114], [1.022, 4.642, 8.506], [4.654, 8.32, 7.553], [1.394, 2.901, 12.573], [6.625, 8.764, 10.174], [7.579, 8.41, 7.844], [7.849, 2.363, 8.283], [8.176, 1.555, 12.5], [9.134, 9.117, 5.772], [9.114, 2.746, 13.123], [1.551, 3.405, 7.594], [7.516, 4.298, 9.898], [1.189, 8.236, 8.996], [4.665, 5.956, 13.77], [7.563, 7.58, 10.822], [4.496, 4.836, 11.289], [7.139, 3.821, 8.363], [4.147, 7.524, 11.868], [9.204, 5.132, 5.4], [0.898, 5.889, 10.99], [6.347, 9.361, 5.738], [3.873, 10.435, 6.14], [1.78, 5.08, 9.84], [4.218, 7.503, 13.521], [7.524, 7.031, 5.657], [1.745, 5.875, 12.326], [10.355, 1.456, 9.203], [2.306, 0.413, 6.282], [2.212, 1.507, 10.462], [7.704, 5.474, 5.995], [7.001, 9.549, 8.838], [0.225, 5.644, 5.788], [2.143, 3.384, 6.052], [7.676, 8.526, 6.218], [5.615, 3.677, 7.834], [6.231, 4.824, 5.588], [2.024, 1.841, 5.549], [5.008, 6.678, 9.568], [8.308, 1.752, 10.896], [0.423, 7.21, 5.332], [0.58, 5.734, 7.382], [1.295, 9.807, 5.617], [1.266, 4.502, 5.223], [0.193, 8.676, 6.057], [5.005, 6.323, 11.159], [8.912, 5.149, 9.971], [8.722, 1.468, 9.359], [8.418, 6.694, 9.75], [5.172, 1.85, 13.802], [8.126, 2.405, 16.006], [2.234, 1.491, 12.125], [9.469, 7.114, 21.642], [0.804, 3.171, 19.78], [7.72, 9.867, 23.416], [5.972, 8.578, 23.036], [4.263, 0.514, 19.793], [2.474, 4.594, 21.452], [2.446, 4.779, 14.807], [4.224, 2.184, 23.475], [0.565, 5.815, 19.738], [4.938, 0.804, 14.963], [0.774, 10.46, 19.638], [9.476, 3.335, 23.04], [0.721, 0.75, 21.942], [5.978, 4.586, 21.456], [0.725, 2.184, 23.469], [2.379, 5.357, 17.794], [2.126, 7.956, 18.326], [10.329, 3.697, 17.395], [9.47, 8.579, 23.035], [9.375, 9.874, 19.261], [4.217, 9.868, 23.41], [7.721, 7.426, 23.463], [4.292, 3.125, 19.559], [7.706, 8.576, 19.671], [5.936, 5.733, 17.838], [4.278, 8.447, 19.64], [7.721, 5.995, 21.936], [7.563, 1.815, 17.896], [7.701, 0.608, 19.759], [0.497, 6.062, 16.09], [5.964, 9.659, 19.368], [5.457, 8.431, 14.034], [2.677, 9.717, 19.223], [4.219, 7.428, 23.462], [4.221, 4.624, 23.408], [2.552, 4.073, 19.421], [1.526, 3.911, 16.371], [0.717, 9.87, 23.407], [4.22, 5.997, 21.936], [7.652, 7.077, 18.345], [7.55, 5.81, 19.858], [7.726, 2.182, 23.477], [4.222, 0.75, 21.948], [0.723, 4.625, 23.404], [4.089, 7.009, 18.192], [5.975, 9.837, 21.458], [2.472, 7.117, 21.638], [5.976, 3.332, 23.043], [2.474, 1.864, 21.654], [9.164, 0.484, 17.563], [5.971, 7.111, 21.646], [9.661, 8.193, 18.14], [2.469, 9.84, 21.452], [9.474, 4.589, 21.453], [2.474, 3.336, 23.038], [5.975, 1.861, 21.661], [1.203, 6.511, 14.251], [10.351, 4.74, 14.016], [9.472, 1.865, 21.656], [7.723, 0.747, 21.949], [4.196, 5.651, 19.766], [6.574, 6.59, 11.65], [5.946, 3.104, 17.573], [2.47, 8.58, 23.032], [7.396, 6.051, 15.279], [5.962, 4.33, 19.309], [0.721, 5.999, 21.93], [7.726, 4.623, 23.411], [9.466, 9.84, 21.456], [9.705, 4.217, 19.347], [0.575, 6.76, 17.97], [0.722, 7.429, 23.458], [9.08, 0.63, 15.436], [7.686, 7.9, 14.051], [7.886, 3.282, 19.254], [5.074, 3.393, 14.297], [5.414, 5.3, 15.658], [4.328, 7.086, 16.241], [5.315, 9.45, 16.006], [2.581, 2.803, 17.531], [8.509, 8.273, 11.903], [9.068, 5.709, 17.8], [8.942, 4.56, 15.847], [3.502, 4.244, 12.997], [6.14, 0.394, 17.68], [10.418, 9.272, 12.278], [7.637, 9.521, 15.412], [2.725, 7.794, 14.085], [10.293, 7.922, 13.859], [3.52, 10.158, 17.441], [4.314, 1.671, 17.872], [5.999, 8.267, 17.814]]}, "notes_on_the_results": {"known_limit": "Where our DFT code holds a lanthanide's 4f shell in the core, it uses pslibrary's PAW files with an added f projector. That projector was set by agreement with VASP, so a repeat in VASP isn't wholly independent. "}, "run_times": ["melt and quench of 2 cells with the learned potential PET-MAD, 64 runs (164 atoms): 2,667 to 5,602 s each on 4 vCPUs (AMD EPYC, Intel Xeon).", "r²SCAN relaxation in our DFT code, 127 runs (164 atoms): 112 to 2,844 s each on 16 vCPUs (AMD EPYC, Intel Xeon).", "HSE06 single point in our DFT code, 4 runs (164 atoms): 563 to 2,771 s each on 16 vCPUs (AMD EPYC, Intel Xeon)."]}